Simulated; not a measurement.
{"formula": "Y4FeAg", "space_group": "C2/c", "property": "Bader charges", "method": {"name": "r²SCAN, with Bader's analysis of the density", "program": "our DFT code", "known_error": "In our tests on over 100 crystals, our DFT code's and VASP's mean charges of an element differed by 0.01 e in the median, and by about 0.3 e at most, in perchlorates, where our DFT code's match a calculation with all the electrons."}, "notes": ["Sites are numbered by element in the order of the structure's list, and are given only where an element's atoms differ by 0.05 e or more.", "A Bader charge is not an oxidation state: in a salt it's usually smaller, and in an alloy it also counts how the atoms share the space.", "Our own script averages the atoms' charges, and gives any maximum of the density on a bond between two like atoms of a non-metal or metalloid to those atoms.", "Electrons between the atoms, as in an electride, count as an atom's unless the density has a maximum there.", "The remaining notes are on the crystal's structure and ground state.", "r²SCAN puts the magnetic metals Cr, Fe and Co too low in energy beside many of their compounds, so one that has been made can seem unstable, most of all where that element is among its competing phases.", "r²SCAN can give a metal moments that are too large, or that the real one lacks, and can choose the wrong order."], "values": {"mean_charges_e": {"Y": 1.11, "Fe": -2.27, "Ag": -2.17}, "charges_of_unlike_sites_e": {"Y1": 0.98, "Y2": 1.24}, "mean_basin_volumes_Å3": {"Y": 22.3, "Fe": 30.1, "Ag": 40.1}}, "structure": {"cell": {"a": 8.52, "b": 12.562, "c": 6.171, "beta": 105.17}, "sites": [["Y", "8f", 0.1009, 0.1746, 0.0386], ["Y", "8f", 0.2106, 0.421, 0.4093], ["Fe", "4e", 0, 0.0014, 0.25], ["Ag", "4e", 0, 0.6268, 0.25]], "relaxed_in": "r²SCAN", "starting_structure": "a calculated one from the Alexandria database"}, "ground_state": {"method": "r²SCAN", "program": "our DFT code", "energy_above_hull_meV_per_atom": 95, "magnetic_order": "antiferromagnetic"}, "run_times": {"this_property": ["Our DFT code, r²SCAN single point with Bader charges (24 atoms, 144 k-points, spin-polarised): 2.1 min on 16 vCPUs (AMD EPYC)."]}}